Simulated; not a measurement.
{"formula": "IrZn2Si", "space_group": "P6_3/mmc", "property": "relaxed structure and formation energy", "method": {"name": "r²SCAN", "program": "our DFT code", "known_error": "On alloys and other crystals with few anions or none in our tests, it missed measured formation enthalpies by 0.05 eV per atom and volumes by 1.5% on average. Its competing phases and elements may have used any of our builds. Put on one zero, their energies agreed within 0.13 meV per atom in nine of ten, but about one magnetic run in fifty ended in another state."}, "notes": ["A learned potential took the relaxation's first steps, and DFT finished it. No distortion of lower symmetry was looked for, except any that an order of spins or orbitals brings, so the crystal may be unstable against one.", "The values with spin–orbit coupling rest on a further run, with no atom moved. All the others leave it out. In our tests on six compounds, our DFT code and VASP differed by 0.01 eV per atom on average in the coupling's effect on the formation energy.", "The hull is built from a list of measured and predicted phases of these elements, in the same method. Most of those were relaxed by a learned potential and then loosely by DFT, which in a few left the potential's cell as it was.", "In our tests the cohesive energies of 22 transition metals missed by 0.4 eV per atom on average, and a compound carries its elements' errors in proportion.", "The states at the Fermi level are averaged over about 0.1 eV.", "The formation energy is relative to fcc Ir, hcp Zn and diamond Si.", "Our list of phases has no other structure of this formula, so none was compared."], "structure": {"cell": {"a": 4.048, "c": 8.275}, "sites": [["Ir", "2c", "1/3", "2/3", 0.25], ["Zn", "4f", "1/3", "2/3", 0.5727], ["Si", "2b", 0, 0, 0.25]], "relaxed_in": "r²SCAN", "before_relaxation": {"source": "a calculated one from the Open Quantum Materials Database", "space_group": "P6_3/mmc", "cell": {"a": 4.078, "c": 8.354}, "sites": [["Ir", "2c", "1/3", "2/3", 0.25], ["Zn", "4f", "1/3", "2/3", 0.5726], ["Si", "2b", 0, 0, 0.25]]}}, "values": {"formation_energy_eV_per_atom": -0.443, "energy_above_hull_meV_per_atom": 0, "cohesive_energy_eV_per_atom": 4.13, "band_gap_eV": 0.0, "states_at_fermi_level_per_eV_per_atom": 0.16, "unenhanced_sommerfeld_coefficient_mJ_per_K2_per_mol_of_atoms": 0.38, "density_g_per_cm3": 9.93, "volume_Å3_per_atom": 14.68, "magnetic_order": "none", "formation_energy_with_spin_orbit_eV_per_atom": -0.432, "band_gap_with_spin_orbit_eV": 0.0, "states_at_fermi_level_with_spin_orbit_per_eV_per_atom": 0.17, "dimensions_of_bonding": 3, "is_polar": false, "nearest_neighbours_Å": {"Ir–Si": 2.34, "Zn–Zn": 2.63}, "neighbours": {"Ir": "3 Si at 2.34 Å and 8 Zn (2 at 2.67 and 6 at 2.76 Å)", "Zn": "4 Zn (3 at 2.63 and 1 at 2.93 Å), 4 Ir (1 at 2.67 and 3 at 2.76 Å) and 3 Si at 2.76 Å", "Si": "3 Ir at 2.34 Å and 6 Zn at 2.76 Å"}, "lowest_mixture_of_other_formulas": [{"formula": "Ir2Zn11", "space_group": "I-43m", "share_of_atoms": 0.591, "formation_energy_eV_per_atom": -0.225, "structure_is_from": "the Materials Project"}, {"formula": "Ir3Si5", "space_group": "P2_1/c", "share_of_atoms": 0.303, "formation_energy_eV_per_atom": -0.666, "structure_is_from": "the Materials Project"}, {"formula": "Ir3Si4", "space_group": "Pnma", "share_of_atoms": 0.106, "formation_energy_eV_per_atom": -0.707, "structure_is_from": "the Materials Project"}], "energy_above_that_mixture_meV_per_atom": -34}, "notes_on_the_results": {"notes": ["The relaxed crystal is itself among the listed phases, one from OQMD.", "No lower state came from starting with parallel spins."]}, "run_times": {"relaxation_and_ground_state": ["The learned potential PET-MAD, first guess at the structure, which DFT may not use (8 atoms): 9 s on 4 vCPUs (Intel Xeon).", "Our DFT code, r²SCAN single point, 5 runs (8 atoms): from 7 s (108 k-points, spin-polarised) to 13 s (864 k-points) on 4 vCPUs (AMD EPYC), summing to 52 s.", "Our DFT code, r²SCAN relaxation (8 atoms, 405 k-points, 5 steps): 13 s on 4 vCPUs (AMD EPYC).", "Our DFT code, r²SCAN single point with band energies (8 atoms, 500 k-points, bands at 158 k-points): 15 s on 4 vCPUs (AMD EPYC).", "Our DFT code, r²SCAN single point with density of states (8 atoms, 196 k-points, 1,568-point k-mesh for the density of states): 12 s on 4 vCPUs (AMD EPYC).", "Our DFT code, r²SCAN+SOC single point with density of states (8 atoms, 196 k-points, 1,568-point k-mesh for the density of states): 15 s on 16 vCPUs (AMD EPYC).", "Together these used 11 vCPU-minutes."]}}